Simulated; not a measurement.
{"formula": "ZrNiAs", "space_group": "Pnma", "property": "optical response and colour of a metal", "method": {"name": "r²SCAN", "program": "dft", "known_error": "In our tests on 21 metals, its reflectance near 633 nm missed the measured one by 4 percentage points in the median, but by 19 to 28 in copper, TiN and AuAl₂, and in an earlier test by 38 in VN."}, "notes": ["The spectrum is that of independent particles, without local fields or spin–orbit coupling. The free electrons' damping isn't calculated, but taken as 0.1 eV. The transitions between bands are smeared by 0.1 eV, and their lifetimes, which would smooth peaks and dips, are left out.", "A reflectance is a flat surface's at normal incidence, and the colour is that of its mirror reflection in daylight. They and ε are means over polarisations. The film is free-standing and has that mean ε, and the sunlight is AM1.5G. The sphere is far smaller than the wavelength, and a value for a range is a mean over photon energy.", "The lowest plasmon is taken as the first energy at which ε₁ rises through zero with an ε₂ under 2, or under 5 if that zero is sharp. The strongest peak of energy loss can lie far higher. Over 8 eV ε₁ often grazes zero, so the plasmon can be many eV wide, and another zero could have counted. Its energy hasn't been tested against measurement."], "structure": {"cell": {"a": 6.497, "b": 3.879, "c": 7.29}, "sites": [["Zr", "4c", 0.0117, 0.25, 0.1877], ["Ni", "4c", 0.1655, 0.25, 0.575], ["As", "4c", 0.284, 0.25, 0.8955]], "relaxed_in": "r²SCAN", "starting_structure": "a calculated one from the Materials Project"}, "values": {"unscreened_plasma_energy_of_free_electrons_eV": 2.73, "least_unscreened_plasma_energy_over_polarisations_eV": 2.38, "polarisation_of_plasmon_and_onset": "along a", "lowest_plasmon_eV": 19.57, "interband_onset_eV": null, "reflectance_percent": {"450 nm": 47, "550 nm": 48, "633 nm": 49, "650 nm": 50}, "permittivity_at_633_nm": {"ε1": 5.7, "ε2": 20}, "interband_ε2": {"0.5 eV": 43, "0.75 eV": 33, "1 eV": 25, "1.25 eV": 20, "1.5 eV": 20, "2 eV": 19, "3 eV": 15, "5 eV": 9.7}, "colour_CIELAB": {"L*": 75, "a*": 0, "b*": 1, "C*": 1}, "sunlight_absorbed_by_an_opaque_piece_percent": 49, "daylight_through_a_10_nm_film_percent": 24, "width_of_hyperbolic_range_eV": 0.0, "absorption_of_a_small_sphere_in_water_um2_per_um3": {"400 to 700 nm": 13, "700 to 1350 nm": 5.0}, "mean_interband_ε2_from_800_to_2500_nm": 27}, "ground_state": {"method": "r²SCAN", "program": "dft", "energy_above_hull_meV_per_atom": 2, "magnetic_order": "none"}, "notes_on_the_results": {"notes": ["The free electrons' plasma energy is 2.73 eV (3.2 along a, 2.4 along b and 2.5 along c). The plasmon is given for light polarised along a, where the crystal conducts best. That polarisation's ε₁ first rises through zero at 0.60 eV, but with an ε₂ of 42 that is too damped to count as a plasmon. The lowest zero that is sharp, or has little loss, is the plasmon at 19.57 eV.", "Up to 8 eV, the mean ε₂ of the transitions between bands has a local peak of 12 at 6.0 eV. For light polarised along a, the ε₂ of the transitions between bands is already over 1 at 0.3 eV, the lowest energy that is looked at, so no onset is given. A clear window, in which it stays under 1 just above the plasmon, is looked for only where the plasmon lies under 5 eV.", "At 633 nm, depending on the polarisation, it reflects 44% along a, 50% along b and 53% along c, a contrast of 9 points.", "The absorption of a small sphere of it in water has no strong, clear peak between 0.5 and 5 eV, but rises to 43 μm² per μm³ by 5 eV. The sphere's plasmon needs ε₁ near −3.5 and a small ε₂.", "From 5.98 eV to 6.31 eV, ε₁ is negative for one polarisation and positive for another, and that is the widest of several such stretches. But to count as hyperbolic it has to be larger in size than ε₂ in both, and no such range is 0.05 eV wide. Within that stretch it comes nearest at 6.16 eV, where ε is 0.52 + 13i along a, 0.73 + 11i along b and −0.64 + 10i along c."]}, "run_times": {"this_property": ["r²SCAN single point with independent-particle optics (12 atoms, 320 k-points, 160-point k-mesh for the optics, 188 bands, k·p interpolation between the k-points): 2.7 min on 4 vCPUs (AMD EPYC)."]}}